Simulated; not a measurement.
{"formula": "YIrSn", "space_group": "Pnma", "property": "surface energy and work function", "of": {"face": "(2 1 0)", "termination": "Ir, with Y at 0.23 Å beneath it as cut"}, "method": {"name": "r²SCAN on a slab", "program": "dft", "known_error": "In our r²SCAN tests, work functions were 0.2 eV too low on average and up to 0.7 (37 faces of 16 crystals), and five elements' mean surface energies within 21% of measurement; compounds' are untested."}, "notes": ["The surface stress is rough: in our test on one face of a metal, it went from 0.8 to 1.9 N/m with the mesh and the thickness.", "The cut breaks 13.1 Y–Sn (3.23 to 3.29 Å), 8.7 Ir–Sn (2.71 to 2.77 Å), 8.7 Y–Ir (3.13 to 3.18 Å) and 4.4 Y–Y (3.63 Å) bonds per nm², for the two new faces together.", "The slab is bare and stoichiometric. A learned potential (PET-OMat) chose its cut and starting positions, from which r²SCAN relaxed it. A reconstruction may have been missed, and no other thickness was tried.", "The values leave out spin–orbit coupling."], "values": {"surface_energy_J_per_m2": 1.17, "work_function_eV": 3.79, "tensile_surface_stress_averaged_over_directions_N_per_m": 1.2, "outer_atoms_move_out_from_slab_middle_A": {"Ir": -0.39}}, "structure": {"cell": {"a": 6.998, "b": 4.549, "c": 7.995}, "sites": [["Y", "4c", 0.0204, 0.25, 0.1888], ["Ir", "4c", 0.2705, 0.25, 0.8973], ["Sn", "4c", 0.1654, 0.25, 0.5739]], "relaxed_in": "r²SCAN", "starting_structure": "a calculated one from the Materials Project", "slab": {"atoms": 48, "thickness_A": 11.1, "surface_cell": {"a": 8.0, "b": 11.48, "gamma": 90.0}}}, "ground_state": {"method": "r²SCAN", "program": "dft", "energy_above_hull_meV_per_atom": 0, "magnetic_order": "none"}, "run_times": {"this_property": ["The learned potential PET-OMat, first guess at the structure, which DFT may not use (12 atoms): 8 s on 4 vCPUs (AMD EPYC).", "The learned potential PET-OMat, screening and relaxations of candidate slabs, 3 runs (at most 112 atoms): from 41 s (1 face) to 3.6 min (13 faces) on 16 vCPUs (AMD EPYC), summing to 5.0 min.", "r²SCAN relaxation in a fixed cell, 3 runs (cell with vacuum): from 29 s (24 atoms, 40 k-points, 5 steps) to 74 s (48 atoms, 20 k-points, 5 steps) on 16 vCPUs (AMD EPYC), summing to 2.7 min.", "r²SCAN single point, 6 runs: from 21 s (12 atoms, 864 k-points) to 48 s (48 atoms, 35 k-points, cell with vacuum) on 16 vCPUs (AMD EPYC), summing to 3.3 min.", "Together these used 2.9 vCPU-hours.", "These runs were for 3 cuts of its faces together."]}}